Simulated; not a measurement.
{"formula": "Ti2Mn3Fe", "space_group": "R-3m", "property": "magnetic ground state among collinear orders", "method": {"name": "r²SCAN", "program": "our DFT code", "known_error": "On metals of V to Ni other than oxides and halides in our tests, it told rightly whether a magnet has a net moment or is an antiferromagnet in 82 of 96, made strong magnets' net moments 14% too large on average, and gave moments to 13 of 22 that have no magnetic order. Its competing phases and elements may have used any of our builds. Put on one zero, their energies agreed within 0.13 meV per atom in nine of ten, but about one magnetic run in fifty ended in another state."}, "notes": ["The moments are spins alone, and a site's is that within a sphere whose radius is about 0.4 of its atom's shortest bond.", "The polarisation is averaged over about 0.1 eV.", "Moments that are too large can reverse the polarisation's sign, as they do in iron.", "r²SCAN puts the magnetic metals Cr, Fe and Co too low in energy beside many of their compounds, so one that has been made can seem unstable, most of all where that element is among its competing phases.", "In our tests r²SCAN made most magnetic metals' net moments too large, a few by over half. A weak moment can be several times too large, and even a large one may not be real."], "caution": "Some of these results are doubtful; see the notes after them.", "values": {"magnetic_order": "ferrimagnetic", "kind_of_order_is_decided_in_this_method": true, "net_moment_μB_per_formula_unit": 5.41, "magnetisation_T": 0.79, "site_moments_μB": {"Ti": -1.04, "Mn": 2.17, "Fe": 1.81}, "spin_polarisation_at_fermi_level_percent": 52, "list_of_orders": [{"order": "the ground state's order (spins opposed in none of the Fe–Mn pairs at 2.39 Å and all of the Mn–Ti pairs at 2.80 Å)", "energy_meV_per_magnetic_atom": 0}, {"order": "spins opposed in 1/3 of the Fe–Mn pairs at 2.39 Å and 2/3 of the Mn–Ti pairs at 2.80 Å (0.5 μB on Ti)", "energy_meV_per_magnetic_atom": 54}, {"order": "spins opposed in 2/3 of the Fe–Mn pairs at 2.39 Å (0.1 μB on Ti and 1.4 μB on Fe)", "energy_meV_per_magnetic_atom": 94}]}, "structure": {"cell": {"a": 4.867, "c": 11.624}, "sites": [["Ti", "6c", 0, 0, 0.375], ["Mn", "9d", 0.5, 0, 0.5], ["Fe", "3a", 0, 0, 0]], "relaxed_in": "r²SCAN", "starting_structure": "a calculated one from the Alexandria database"}, "ground_state": {"method": "r²SCAN", "program": "our DFT code", "energy_above_hull_meV_per_atom": 50}, "repeats": [{"of": "relaxation and ground state", "report": ["VASP relaxed Ti₂Mn₃Fe again in r²SCAN, from our DFT code's structure but with its own starting spins, with VASP's own PAW files and energies of the elements. Our DFT code's values are in brackets.", "It has space group R-3m, with a = 4.869 Å (4.867 Å), c = 11.625 Å (11.624 Å).", "Formation energy: −0.104 eV per atom (−0.105).", "Volume: 13.26 Å³ per atom (13.25).", "Gap: 0.00 eV (0.00).", "Net moment: 5.42 μB per formula unit (5.41).", "Largest site moment: 2.18 μB (2.17).", "Magnetism: ferrimagnetic, with a net moment of 5.42 μB per formula unit (μ₀M = 0.793 T). The moments within atomic spheres, whose radii are about 0.4 of each atom's shortest bond and so grow with it, are Ti −1.04, Mn 2.18, Fe 1.81 μB.", "This is the lowest state found from 19 collinear starts (two more did not converge). On the structure relaxed from parallel spins, rougher runs with fewer k-points give the states these energies in meV per Mn or Fe atom, by the share of pairs that are opposed: this order (none of Fe–Mn at 2.39 Å and all of Mn–Ti at 2.80 Å), 0; 1/3 of Fe–Mn at 2.39 Å and 2/3 of Mn–Ti at 2.80 Å (0.5 μB on Ti), +55; 2/3 of Fe–Mn at 2.39 Å (0.1 μB on Ti and 1.4 μB on Fe), +95. Some spins of a parallel start turned over by themselves, so there is no relaxed parallel state to compare with. The list leaves out further states, from +99 up."], "run_times": {"this_calculation": ["VASP, r²SCAN single point, 12 runs (6 atoms, light settings): from 2.8 min (4×4×4 k-mesh, spin-polarised) to 37 min (432 k-points, spin-polarised) on 4 vCPUs, summing to 2.6 h.", "VASP, r²SCAN single point, 11 runs (spin-polarised): from 4.6 min (6 atoms, 676 k-points) to 75 min (12 atoms, 242 k-points, light settings) on 16 vCPUs, summing to 4.3 h.", "The learned potential PET-OMat, finite-difference Hessian to precondition DFT's relaxation, 3 runs (6 atoms): 7 to 11 s each on 4 vCPUs, summing to 25 s.", "VASP, r²SCAN relaxation, 3 runs (6 atoms, spin-polarised): from 11 min (7×7×7 k-mesh, 4 steps) to 40 min (7×7×7 k-mesh, 5 steps) on 16 vCPUs, summing to 85 min.", "VASP, r²SCAN single point, with its SCF unconverged, 4 runs (6 atoms, 432 k-points, spin-polarised, light settings): 89 min to 2.6 h each on 4 vCPUs (AMD EPYC), summing to 8.2 h.", "VASP, check of an input that wasn't run, unfinished, 2 runs: 2 s each on 4 vCPUs (AMD EPYC).", "VASP, r²SCAN single point with band energies (6 atoms, 676 k-points, bands at 162 k-points, spin-polarised): 14 min on 16 vCPUs (AMD EPYC).", "Together these used 139 vCPU-hours."]}}], "notes_on_the_results": {"notes": ["By their coarse meshes of k-points, the list's energies can be several meV off.", "This is the lowest state found from 21 collinear starts. The list's distances and energies, per Mn or Fe atom, are from rougher runs with fewer k-points, on the structure relaxed from parallel spins. Some spins of a parallel start turned over by themselves, so there is no relaxed parallel state to compare with. The list leaves out further states, from +94 up."]}}